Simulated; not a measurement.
{"formula": "CdSiAs2", "space_group": "I-42d", "property": "the band gap in LAK, TASK, mTASK or HLE17, semilocal stand-ins for a hybrid", "method": {"name": "a meta-GGA made for gaps, starting from the crystal as relaxed in r²SCAN", "program": "VASP 6.6.1", "settings": {"functional": "LAK"}, "run_in": "LAK", "in_general": "Each meta-GGA is self-consistent on the ground state's structure and magnetic order, without spin–orbit coupling. Against measured gaps, our mean signed errors for s–p semiconductors and for insulators over 4.5 eV were: TASK +0.1 and −0.5 eV, mTASK +0.4 and +0.5, LAK −0.2 and −2.4, HLE17 −0.3 and −1.7, and r²SCAN −0.6 and −2.5. All were low for oxides with empty d shells, and TASK averaged −0.7 in oxides and fluorides. VASP gives the levels, and our own scripts find the band edges. Any check in GPAW calls Libxc through a wrapper of our own for LAK and HLE17, and makes some of its PAW files afresh."}, "values": {"band_gap_in_LAK_in_eV": 1.48, "excess_of_the_least_direct_gap_over_the_band_gap_in_LAK_in_eV": 0}, "structure": {"cell": {"a": 5.918, "c": 10.937}, "sites": [["Cd", "4a", 0, 0, 0], ["Si", "4b", 0, 0, 0.5], ["As", "8d", 0.2905, 0.25, 0.125]], "relaxed_in": "r²SCAN", "starting_structure": "a calculated one from the Materials Project"}, "notes_on_the_results": {"notes": ["Band gap in LAK, by VASP, on the structure that r²SCAN gave: 1.48 eV, direct, at Γ.", "Band gap in r²SCAN itself, by our DFT code in the ground state: 1.09 eV, direct, at Γ."]}, "run_times": {"this_calculation": ["VASP, LAK ground state and band-edge search (8 atoms, 75 k-points): 1.7 min on 16 vCPUs (AMD EPYC)."]}}